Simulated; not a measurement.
{"formula": "NaIn2UI6", "space_group": "R3", "property": "effective masses", "method": {"name": "r²SCAN+U without spin–orbit coupling or phonons, as the bare bands' conductivity masses, averaged over each edge's carriers at 300 K", "program": "The DFT code and BoltzTraP2 26.3.1"}, "notes": ["A carrier's mass is the harmonic mean over directions.", "The distance to the next band is the least at one k-point, among the states within 0.1 eV of the edge.", "A density-of-states mass is that of one band with both spins which would hold as many carriers.", "The moments are held in their order, which a real crystal may have lost at 300 K. Another order, even of nearly the same energy, can halve or double a heavy mass.", "These masses can depend strongly on the U, and with the same U two codes differed by a quarter in one of our tests. Real carriers in such a crystal may hop as small polarons, which are left out.", "In reality an actinide's 5f bands are much changed by spin–orbit coupling and by correlation, which are left out, so the figures for any edge that is made of them are only a rough guide.", "Coordinates of k are in the reciprocal axes of the conventional cell.", "The remaining notes are on the crystal's structure and ground state.", "The ground state's moments on uranium are the spins alone, without the orbital moments that spin–orbit coupling brings. The real moments on uranium, and their order, may be quite different, or they may vanish.", "In our tests on UO₂, CeO₂ and CeF₃, the gap in r²SCAN+U was about 1 to 3 eV too narrow (against the measured gaps in Chen and Kaltsoyannis, J. Phys. Chem. C 126, 11426, 2022; Lukens et al., Chemical Science, 2023; and Itoh et al., Journal of Luminescence, 2009).", "With spin–orbit coupling a gap in r²SCAN+U is usually too narrow, so it needn't be nearer the real one than the gap without.", "r²SCAN+U can choose the wrong magnetic order, or give one to a crystal that really has none."], "caution": "Some of these results are doubtful; see the notes after them.", "values": {"electron_mass_mₑ": 2.4, "electron_masses_by_direction_mₑ": {"in the ab plane": 3.1, "along c": 1.7}, "electron_density_of_states_mass_mₑ": 2.9, "effective_density_of_conduction_states_at_300_K_per_cm3": 1.2e+20, "conduction_bottom_at": "zone-boundary point k = (0.5, 0, 0.5)", "distance_to_the_next_conduction_band_of_its_spin_eV": 0.06, "distance_to_the_conduction_bottom_of_the_other_spin_eV": 0.37, "hole_mass_mₑ": 16, "hole_masses_by_direction_mₑ": {"in the ab plane": 12, "along c": 42}, "hole_density_of_states_mass_mₑ": 4.6, "effective_density_of_valence_states_at_300_K_per_cm3": 2.5e+20, "valence_top_at": "Γ", "distance_to_the_next_valence_band_of_its_spin_eV": 0.01, "distance_to_the_valence_top_of_the_other_spin_eV": 0.71}, "structure": {"cell": {"a": 8.522, "c": 21.516}, "sites": [["Na", "3a", 0, 0, 0], ["In", "3a", 0, 0, 0.2027], ["In", "3a", 0, 0, 0.7084], ["U", "3a", 0, 0, 0.5051], ["I", "9b", 0.0065, 0.6063, 0.761], ["I", "9b", 0.0223, 0.3979, 0.2625]], "relaxed_in": "r²SCAN+U (U = 1 eV on uranium)", "starting_structure": "a calculated one from the Alexandria database"}, "ground_state": {"method": "r²SCAN+U", "program": "dft", "energy_above_hull_meV_per_atom": 28, "magnetic_order": "ferromagnetic", "kind_of_order_is_decided_in_this_method": false}, "notes_on_the_results": {"notes": ["The remaining notes are on the crystal's structure and ground state.", "The magnetic order is undecided, since the lowest states are too close to rank with confidence. The spins lie 8.5 Å or more apart and hardly couple, so they would be paramagnetic at all but the lowest temperatures.", "The gap depends on the order: in r²SCAN+U and on the same k-points, another state, with opposed spins and no net moment, has a gap that is 0.10 eV wider."], "on_the_method": {"known_error": "We have no test on magnets or on bands as narrow as its holes', whose masses depend strongly on the functional and the U, and whose real carriers often hop as small polarons."}}, "run_times": {"this_property": ["r²SCAN+U single point with band energies, 5 runs (10 atoms, 98 k-points, spin-polarised): from 78 s (bands at 23 k-points) to 10 min (bands at 320 k-points) on 16 vCPUs (Intel Xeon), summing to 27 min.", "BoltzTraP2, band interpolation and Boltzmann transport (10 atoms, 10 bands, 379 irreducible k-points): 6 s on 4 vCPUs (AMD EPYC).", "Together these used 7.3 vCPU-hours."]}}